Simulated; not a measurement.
{"formula": "La6RhGe2S14", "space_group": "P1", "property": "refractive index and optical absorption", "method": {"name": "r²SCAN by independent particles, moved to HSE06's gap, without excitons, local fields, phonons or spin–orbit coupling", "program": "dft", "known_error": "We have no test on magnets, and in our tests on 54 other crystals with direct gaps over 1.2 eV, it missed the refractive index measured below the gap by 3% on average."}, "notes": ["In a magnet one shift for all transitions is crude, and those within an ion's own shell, which colour many such crystals, are missing. r²SCAN misplaces the f levels of La, so the transitions from or to them are unreliable.", "The onsets share the error of HSE06's gap. In our one test on a magnet of a 4d or 5d metal HSE06's gap was about 2 eV wider than the measured one, and in 44 magnetic insulators of 3d metals it missed by 0.7 eV on average.", "Coordinates of k are in the reciprocal axes of the conventional cell.", "The remaining notes are on the crystal's structure and ground state.", "r²SCAN can choose the wrong magnetic order, or give one to a crystal that really has none."], "caution": "Some of these results are doubtful; see the notes after them.", "structure": {"cell": {"a": 5.864, "b": 10.227, "c": 10.358, "alpha": 119.18, "beta": 90.44, "gamma": 90}, "sites": [["La", "1a", 0, 0, 0], ["La", "1a", 0.0005, 0.5823, 0.4877], ["La", "1a", 0.4948, 0.4638, 0.7231], ["La", "1a", 0.4973, 0.3524, 0.1325], ["La", "1a", 0.4992, 0.8772, 0.2357], ["La", "1a", 0.9972, 0.1073, 0.5872], ["Rh", "1a", 0.2654, 0.2303, 0.361], ["Ge", "1a", 0.413, 0.8996, 0.6937], ["Ge", "1a", 0.918, 0.5608, 0.0293], ["S", "1a", 0.0169, 0.3973, 0.621], ["S", "1a", 0.0376, 0.3129, 0.213], ["S", "1a", 0.0383, 0.9987, 0.2749], ["S", "1a", 0.2651, 0.8169, 0.469], ["S", "1a", 0.2657, 0.7519, 0.7735], ["S", "1a", 0.2665, 0.126, 0.8346], ["S", "1a", 0.2896, 0.5652, 0.0322], ["S", "1a", 0.4847, 0.4632, 0.4435], ["S", "1a", 0.4872, 0.1518, 0.5143], ["S", "1a", 0.5079, 0.0624, 0.1033], ["S", "1a", 0.7688, 0.7123, 0.9543], ["S", "1a", 0.7701, 0.3339, 0.8863], ["S", "1a", 0.7725, 0.6408, 0.2538], ["S", "1a", 0.7848, 0.8958, 0.6902]], "relaxed_in": "r²SCAN", "starting_structure": "a guess, made by putting other elements into another crystal's structure, and relaxing or resizing it with learned potentials"}, "values": {"refractive_index_at_long_wavelengths": 2.56, "electronic_permittivity": 6.54, "refractive_index_at_589_nm": 2.75, "refractive_index_at_589_nm_by_polarisation": {"at 13° from a": 2.69, "at 25° from b": 2.77, "at 56° from c": 2.8}, "birefringence_at_long_wavelengths": 0.046, "birefringence_at_589_nm": 0.108, "abbe_number": null, "onset_of_direct_absorption_at_1_per_μm_eV": 2.37, "onset_above_band_gap_eV": 0.77, "onset_of_direct_absorption_at_10_per_μm_eV": 3.33, "direct_absorption_at_589_nm_per_μm": 0.34, "efficiency_of_an_ideal_solar_cell_0.5_μm_thick_by_direct_absorption_percent": 13.9}, "ground_state": {"method": "r²SCAN", "program": "dft", "energy_above_hull_meV_per_atom": 1, "magnetic_order": "ferromagnetic", "kind_of_order_is_decided_in_this_method": false}, "notes_on_the_results": {"notes": ["Every transition is moved up by 0.82 eV, which makes the least direct gap 1.70 eV, as in HSE06. The band gap in HSE06 is 1.60 eV, and without phonons nothing is absorbed between the two.", "The transition across r²SCAN's least direct gap, at the zone-boundary point k = (0, 0.5, 0), is forbidden or nearly so: its Kane energy 2|p|²/m is under 0.01 eV. The first transition at that point whose mean Kane energy is 1 eV or more lies 2.42 eV higher.", "Direct absorption that is under 1 per μm, but can still matter in a thick piece, begins at the least direct gap of 1.70 eV.", "Some polarisation reaches 1 per μm at 1.76 eV, but from 1.87 to 2.12 eV none does, and only at 2.76 eV do they all. The first polarisation lies nearly perpendicular to the ab plane and the last nearly perpendicular to the bc plane, 76° apart. In between, the strongest absorption falls back to 0.00 per μm, at 2.00 eV.", "Up to 9 eV, the mean ε₂, smoothed by 0.1 eV, has peaks of 8.7 at 5.5 eV and 9.2 at 7.3 eV.", "Light of 589 nm lies above the direct gap, so the index there is the real part of a complex one, which we haven't tested and which can change fast with the wavelength. The mean index rises by 0.1458 from 656 to 486 nm, for an Abbe number of 12.0, which doesn't count, since the crystal absorbs at or near those wavelengths.", "Sunlight (AM1.5G) offers 25.5 mA/cm² above the band gap of 1.60 eV, of which a film 500 nm thick on a mirror, with no reflection at its front, absorbs 11.8 by direct transitions. With only the radiative loss of a perfect absorber with that gap, a film's efficiency would be 13.9%.", "A weaker band lies below the main absorption, and the onset at 1 per μm may be either's.", "The remaining notes are on the crystal's structure and ground state.", "The crystal's relaxation began in space group P3 with 23 atoms in the primitive cell, and didn't keep that symmetry.", "The magnetic order is undecided, since the lowest states are too close to rank with confidence.", "Without a U, the gap in r²SCAN of a compound with moments on an open d shell can be several times too narrow.", "The ground state leaves out spin–orbit coupling, which is strong on Rh, and can change or remove the moments, and with them the order and any gap."]}, "run_times": {"this_property": ["HSE06 single point with band energies (23 atoms, 12 k-points, bands at 5 k-points, spin-polarised): 92 s on 16 vCPUs (AMD EPYC).", "r²SCAN single point with independent-particle optics (23 atoms, 96 k-points, 48-point k-mesh for the optics, 275 bands, k·p interpolation between the k-points, spin-polarised): 4.2 min on 16 vCPUs (AMD EPYC).", "r²SCAN single point with independent-particle optics (23 atoms, 96 k-points, 1 k-point for the optics, 111 empty bands, spin-polarised): 3.2 min on 16 vCPUs (AMD EPYC).", "Together these used 2.4 vCPU-hours."]}}